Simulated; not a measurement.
{"material": "Si₀.₅₉₃₇₅Ge₀.₄₀₆₂₅/Si₀.₃₇₅Ge₀.₆₂₅ on Si(001)", "family": "junctions of silicon, germanium and tin", "design": {"substrate": "Si", "face": "001", "first": "Si0.59375Ge0.40625", "second": "Si0.375Ge0.625"}, "junction": "Si₀.₅₉₃₇₅Ge₀.₄₀₆₂₅/Si₀.₃₇₅Ge₀.₆₂₅ on Si(001)", "substrate": "Si", "face": "001", "method": "VASP. Each layer is strained to the substrate's lattice and relaxed in r²SCAN+rVV10. Its band edges are HSE06's, plus the shift that spin–orbit coupling gives the valence edge in r²SCAN. A superlattice of the two, relaxed in r²SCAN, lines them up. An alloy's conduction edge is the centre of its lowest unfolded valley. Its valence edge comes from the centre of its cell's three top levels, split again by the standard three-band formula, with its parents' calculated splitting under this strain and the cell's own strength of spin–orbit coupling.", "check_against_measurements": {"summary": "Against 19 measured junctions on (001), the barrier for holes missed by 0.10 eV on average, which passed narrowly. Most were measured by only one laboratory each, 17 have pure silicon as one side, and only three differ in tin, by up to 10%. The four barriers for electrons all join silicon to alloys with at most 35% germanium, so those in germanium-rich or tin alloys are unchecked, as are junctions of germanium with its tin alloys, the (110) face and the gaps.", "properties": {"barrier for holes": {"bar": "met", "least_change_taken_as_resolved": "0.2 eV"}, "barrier for electrons": {"bar": "missed, with only four measured junctions against the six needed, though those were 0.05 eV off on average", "least_change_taken_as_resolved": "0.2 eV"}}}, "limits": "The atoms are at rest and the interfaces abrupt. Each layer is taken as coherent and uniform, whether or not it could be grown so. This method's gaps are mostly too small, by up to about 0.3 eV in cubic III–V compounds, 0.5 in cubic II–VI ones and 0.9 in ZnO, so it can close a narrow gap that is really open. Against the centre of the top levels in cells of 256 atoms, in r²SCAN without spin–orbit coupling, an alloy's valence edge was mostly within 0.04 eV, but up to 0.12 too low in alloys of very unlike anions, whose highest, partly localised level lay up to 0.18 above it. The small cell also mixes the valleys, so the conduction edge can lie 0.3 eV above the cell's lowest level, and is then uncertain by about 0.1.", "definition": "A barrier is the step in energy that a carrier meets in passing from the first layer into the second, as the mean of the superlattice's two interfaces. For electrons it is the second layer's conduction edge less the first's, and for holes the first layer's valence edge less the second's.", "barriers_eV": {"HSE06": {"electrons": 0.09, "holes": -0.211}, "HSE06 with spin–orbit coupling": {"electrons": 0.09, "holes": -0.229}}, "alignment_as_calculated": "of type II, with electrons in the first layer and holes in the second, whose edges lie 0.60 eV apart, though its smaller barrier is near enough to zero for the method's error to change the type", "first_layer": {"material": "Si0.59375Ge0.40625", "cell": "one special quasirandom structure of 32 atoms", "unstrained_a_by_Vegards_law_A": 5.521, "mean_strain_in_plane_percent": -1.61, "strain_along_growth_axis_percent": 0.97, "mean_tensile_stress_in_plane_GPa": -2.6, "mean_bond_lengths_A": {"Ge–Ge": 2.417, "Si–Ge": 2.381, "Si–Si": 2.343}, "band_gap_eV": {"HSE06": 0.883, "HSE06 with spin–orbit coupling": 0.831}, "HSE06_valleys_above_conduction_edge_eV": {"Δ": [0.0, 0.0, 0.21], "X": [0.14, 0.13, 0.3], "L": [0.71, 0.7, 0.72, 0.7], "Γ": [2.03]}, "splitting_of_top_two_valence_bands_from_its_parents_under_this_strain_eV": 0.078, "small_cells_own_highest_level_above_the_valence_edge_eV": 0.005, "structure_before_relaxing": {"cell_A": [[7.682, 0.0, 0.0], [0.0, 7.682, 0.0], [0.0, 0.0, 11.212]], "symbols": ["Ge", "Si", "Si", "Si", "Ge", "Ge", "Si", "Si", "Ge", "Si", "Si", "Si", "Si", "Si", "Si", "Ge", "Ge", "Si", "Ge", "Si", "Si", "Ge", "Ge", "Ge", "Si", "Si", "Si", "Ge", "Si", "Ge", "Ge", "Si"], "positions_A": [[0.0, 0.0, 0.701], [1.92, 0.0, 2.102], [1.92, 1.92, 3.504], [0.0, 1.92, 4.905], [0.0, 0.0, 6.307], [1.92, 0.0, 7.708], [1.92, 1.92, 9.11], [0.0, 1.92, 10.511], [0.0, 3.841, 0.701], [1.92, 3.841, 2.102], [1.92, 5.762, 3.504], [0.0, 5.762, 4.905], [0.0, 3.841, 6.307], [1.92, 3.841, 7.708], [1.92, 5.762, 9.11], [0.0, 5.762, 10.511], [3.841, 0.0, 0.701], [5.762, 0.0, 2.102], [5.762, 1.92, 3.504], [3.841, 1.92, 4.905], [3.841, 0.0, 6.307], [5.762, 0.0, 7.708], [5.762, 1.92, 9.11], [3.841, 1.92, 10.511], [3.841, 3.841, 0.701], [5.762, 3.841, 2.102], [5.762, 5.762, 3.504], [3.841, 5.762, 4.905], [3.841, 3.841, 6.307], [5.762, 3.841, 7.708], [5.762, 5.762, 9.11], [3.841, 5.762, 10.511]]}, "structure_after_relaxing": {"cell_A": [[7.682, 0.0, 0.0], [0.0, 7.682, 0.0], [0.0, 0.0, 11.149]], "symbols": ["Ge", "Si", "Si", "Si", "Ge", "Ge", "Si", "Si", "Ge", "Si", "Si", "Si", "Si", "Si", "Si", "Ge", "Ge", "Si", "Ge", "Si", "Si", "Ge", "Ge", "Ge", "Si", "Si", "Si", "Ge", "Si", "Ge", "Ge", "Si"], "positions_A": [[0.014, 0.027, 0.723], [1.917, 0.003, 2.146], [1.931, 1.929, 3.489], [0.032, 1.952, 4.861], [0.014, -0.008, 6.217], [1.946, -0.0, 7.685], [1.9, 1.952, 9.054], [0.029, 1.926, 10.448], [0.01, 3.816, 0.728], [1.944, 3.839, 2.12], [1.901, 5.755, 3.468], [0.009, 5.729, 4.84], [0.038, 3.848, 6.24], [1.918, 3.84, 7.656], [1.952, 5.729, 9.048], [0.033, 5.758, 10.441], [3.827, -0.031, 0.729], [5.766, -0.02, 2.115], [5.751, 1.931, 3.496], [3.809, 1.925, 4.889], [3.826, 0.025, 6.242], [5.736, 0.004, 7.631], [5.784, 1.929, 9.075], [3.81, 1.953, 10.476], [3.83, 3.869, 0.733], [5.737, 3.861, 2.09], [5.782, 5.75, 3.474], [3.834, 5.758, 4.868], [3.805, 3.818, 6.262], [5.765, 3.837, 7.603], [5.727, 5.752, 9.068], [3.807, 5.729, 10.469]]}}, "second_layer": {"material": "Si0.375Ge0.625", "cell": "one special quasirandom structure of 32 atoms", "unstrained_a_by_Vegards_law_A": 5.568, "mean_strain_in_plane_percent": -2.44, "strain_along_growth_axis_percent": 1.58, "mean_tensile_stress_in_plane_GPa": -4.0, "mean_bond_lengths_A": {"Ge–Ge": 2.414, "Si–Ge": 2.374, "Si–Si": 2.342}, "band_gap_eV": {"HSE06": 0.762, "HSE06 with spin–orbit coupling": 0.693}, "HSE06_valleys_above_conduction_edge_eV": {"Δ": [0.0, 0.0, 0.35], "X": [0.14, 0.14, 0.43], "L": [0.5, 0.47, 0.49, 0.51], "Γ": [1.54]}, "splitting_of_top_two_valence_bands_from_its_parents_under_this_strain_eV": 0.109, "small_cells_own_highest_level_above_the_valence_edge_eV": 0.002, "structure_before_relaxing": {"cell_A": [[7.682, 0.0, 0.0], [0.0, 7.682, 0.0], [0.0, 0.0, 11.398]], "symbols": ["Si", "Ge", "Ge", "Ge", "Ge", "Ge", "Si", "Ge", "Si", "Ge", "Si", "Ge", "Ge", "Ge", "Ge", "Ge", "Si", "Si", "Si", "Ge", "Ge", "Ge", "Ge", "Si", "Si", "Ge", "Ge", "Si", "Ge", "Si", "Ge", "Si"], "positions_A": [[0.0, 0.0, 0.712], [1.92, 0.0, 2.137], [1.92, 1.92, 3.562], [0.0, 1.92, 4.987], [0.0, 0.0, 6.411], [1.92, 0.0, 7.836], [1.92, 1.92, 9.261], [0.0, 1.92, 10.686], [0.0, 3.841, 0.712], [1.92, 3.841, 2.137], [1.92, 5.762, 3.562], [0.0, 5.762, 4.987], [0.0, 3.841, 6.411], [1.92, 3.841, 7.836], [1.92, 5.762, 9.261], [0.0, 5.762, 10.686], [3.841, 0.0, 0.712], [5.762, 0.0, 2.137], [5.762, 1.92, 3.562], [3.841, 1.92, 4.987], [3.841, 0.0, 6.411], [5.762, 0.0, 7.836], [5.762, 1.92, 9.261], [3.841, 1.92, 10.686], [3.841, 3.841, 0.712], [5.762, 3.841, 2.137], [5.762, 5.762, 3.562], [3.841, 5.762, 4.987], [3.841, 3.841, 6.411], [5.762, 3.841, 7.836], [5.762, 5.762, 9.261], [3.841, 5.762, 10.686]]}, "structure_after_relaxing": {"cell_A": [[7.682, 0.0, 0.0], [0.0, 7.682, 0.0], [0.0, 0.0, 11.312]], "symbols": ["Si", "Ge", "Ge", "Ge", "Ge", "Ge", "Si", "Ge", "Si", "Ge", "Si", "Ge", "Ge", "Ge", "Ge", "Ge", "Si", "Si", "Si", "Ge", "Ge", "Ge", "Ge", "Si", "Si", "Ge", "Ge", "Si", "Ge", "Si", "Ge", "Si"], "positions_A": [[-0.025, 0.002, 0.735], [1.931, -0.03, 2.095], [1.924, 1.925, 3.511], [-0.035, 1.922, 4.915], [0.006, 0.003, 6.367], [1.933, 0.028, 7.812], [1.95, 1.917, 9.237], [0.021, 1.92, 10.632], [0.003, 3.841, 0.717], [1.932, 3.872, 2.091], [1.949, 5.756, 3.531], [0.024, 5.759, 4.922], [-0.025, 3.837, 6.387], [1.932, 3.815, 7.813], [1.946, 5.766, 9.243], [-0.013, 5.763, 10.656], [3.866, 0.004, 0.688], [5.75, 0.023, 2.09], [5.756, 1.897, 3.484], [3.874, 1.922, 4.916], [3.835, -0.024, 6.333], [5.75, -0.008, 7.786], [5.731, 1.946, 9.206], [3.822, 1.92, 10.631], [3.839, 3.838, 0.671], [5.751, 3.815, 2.087], [5.733, 5.786, 3.507], [3.82, 5.758, 4.921], [3.866, 3.864, 6.354], [5.75, 3.848, 7.788], [5.735, 5.735, 9.213], [3.853, 5.763, 10.652]]}}, "superlattice_before_relaxing": {"cell_A": [[7.682, 0.0, 0.0], [0.0, 7.682, 0.0], [0.0, 0.0, 33.691]], "symbols": ["Ge", "Si", "Si", "Si", "Ge", "Ge", "Si", "Si", "Ge", "Si", "Si", "Si", "Si", "Si", "Si", "Ge", "Ge", "Si", "Ge", "Si", "Si", "Ge", "Ge", "Ge", "Si", "Si", "Si", "Ge", "Si", "Ge", "Ge", "Si", "Ge", "Si", "Si", "Si", "Ge", "Si", "Si", "Si", "Ge", "Si", "Ge", "Si", "Si", "Si", "Si", "Ge", "Si", "Ge", "Ge", "Ge", "Ge", "Ge", "Si", "Ge", "Si", "Ge", "Si", "Ge", "Ge", "Ge", "Ge", "Ge", "Si", "Si", "Si", "Ge", "Ge", "Ge", "Ge", "Si", "Si", "Ge", "Ge", "Si", "Ge", "Si", "Ge", "Si", "Si", "Ge", "Ge", "Ge", "Si", "Ge", "Si", "Ge", "Si", "Si", "Si", "Ge", "Si", "Ge", "Ge", "Si"], "positions_A": [[0.014, 0.027, 0.723], [1.917, 0.003, 2.146], [1.931, 1.929, 3.489], [0.032, 1.952, 4.861], [0.014, 7.674, 6.217], [1.946, 7.682, 7.685], [1.9, 1.952, 9.054], [0.029, 1.926, 10.448], [0.01, 3.816, 0.728], [1.944, 3.839, 2.12], [1.901, 5.755, 3.468], [0.009, 5.729, 4.84], [0.038, 3.848, 6.24], [1.918, 3.84, 7.656], [1.952, 5.729, 9.048], [0.033, 5.758, 10.441], [3.827, 7.651, 0.729], [5.766, 7.662, 2.115], [5.751, 1.931, 3.496], [3.809, 1.925, 4.889], [3.826, 0.025, 6.242], [5.736, 0.004, 7.631], [5.784, 1.929, 9.075], [3.81, 1.953, 10.476], [3.83, 3.869, 0.733], [5.737, 3.861, 2.09], [5.782, 5.75, 3.474], [3.834, 5.758, 4.868], [3.805, 3.818, 6.262], [5.765, 3.837, 7.603], [5.727, 5.752, 9.068], [3.807, 5.729, 10.469], [0.014, 0.027, 11.872], [1.917, 0.003, 13.295], [1.931, 1.929, 14.638], [0.032, 1.952, 16.01], [0.01, 3.816, 11.877], [1.944, 3.839, 13.269], [1.901, 5.755, 14.617], [0.009, 5.729, 15.989], [3.827, 7.651, 11.878], [5.766, 7.662, 13.264], [5.751, 1.931, 14.645], [3.809, 1.925, 16.038], [3.83, 3.869, 11.882], [5.737, 3.861, 13.239], [5.782, 5.75, 14.623], [3.834, 5.758, 16.017], [7.657, 0.002, 17.458], [1.931, 7.652, 18.818], [1.924, 1.925, 20.234], [7.647, 1.922, 21.639], [0.006, 0.003, 23.091], [1.933, 0.028, 24.536], [1.95, 1.917, 25.961], [0.021, 1.92, 27.355], [0.003, 3.841, 17.441], [1.932, 3.872, 18.814], [1.949, 5.756, 20.255], [0.024, 5.759, 21.645], [7.657, 3.837, 23.111], [1.932, 3.815, 24.537], [1.946, 5.766, 25.967], [7.669, 5.763, 27.379], [3.866, 0.004, 17.412], [5.75, 0.023, 18.814], [5.756, 1.897, 20.208], [3.874, 1.922, 21.639], [3.835, 7.658, 23.056], [5.75, 7.674, 24.51], [5.731, 1.946, 25.929], [3.822, 1.92, 27.355], [3.839, 3.838, 17.394], [5.751, 3.815, 18.81], [5.733, 5.786, 20.23], [3.82, 5.758, 21.644], [3.866, 3.864, 23.077], [5.75, 3.848, 24.512], [5.735, 5.735, 25.936], [3.853, 5.763, 27.376], [7.657, 0.002, 28.77], [1.931, 7.652, 30.13], [1.924, 1.925, 31.546], [7.647, 1.922, 32.951], [0.003, 3.841, 28.753], [1.932, 3.872, 30.126], [1.949, 5.756, 31.567], [0.024, 5.759, 32.957], [3.866, 0.004, 28.724], [5.75, 0.023, 30.126], [5.756, 1.897, 31.52], [3.874, 1.922, 32.951], [3.839, 3.838, 28.706], [5.751, 3.815, 30.122], [5.733, 5.786, 31.542], [3.82, 5.758, 32.956]]}, "superlattice_after_relaxing": {"cell_A": [[7.682, 0.0, 0.0], [0.0, 7.682, 0.0], [0.0, 0.0, 33.691]], "symbols": ["Ge", "Si", "Si", "Si", "Ge", "Ge", "Si", "Si", "Ge", "Si", "Si", "Si", "Si", "Si", "Si", "Ge", "Ge", "Si", "Ge", "Si", "Si", "Ge", "Ge", "Ge", "Si", "Si", "Si", "Ge", "Si", "Ge", "Ge", "Si", "Ge", "Si", "Si", "Si", "Ge", "Si", "Si", "Si", "Ge", "Si", "Ge", "Si", "Si", "Si", "Si", "Ge", "Si", "Ge", "Ge", "Ge", "Ge", "Ge", "Si", "Ge", "Si", "Ge", "Si", "Ge", "Ge", "Ge", "Ge", "Ge", "Si", "Si", "Si", "Ge", "Ge", "Ge", "Ge", "Si", "Si", "Ge", "Ge", "Si", "Ge", "Si", "Ge", "Si", "Si", "Ge", "Ge", "Ge", "Si", "Ge", "Si", "Ge", "Si", "Si", "Si", "Ge", "Si", "Ge", "Ge", "Si"], "positions_A": [[-0.002, -0.001, 0.734], [1.92, 0.004, 2.131], [1.931, 1.932, 3.473], [0.034, 1.955, 4.853], [0.016, 7.674, 6.212], [1.946, 7.683, 7.687], [1.901, 1.954, 9.058], [0.034, 1.929, 10.455], [-0.005, 3.841, 0.717], [1.95, 3.837, 2.087], [1.906, 5.75, 3.451], [0.016, 5.725, 4.833], [0.041, 3.847, 6.237], [1.918, 3.839, 7.657], [1.953, 5.727, 9.051], [0.036, 5.757, 10.448], [3.842, 7.647, 0.728], [5.762, 7.65, 2.133], [5.751, 1.935, 3.49], [3.806, 1.928, 4.881], [3.823, 0.027, 6.239], [5.735, 0.004, 7.631], [5.785, 1.931, 9.081], [3.808, 1.958, 10.486], [3.844, 3.869, 0.698], [5.731, 3.872, 2.088], [5.777, 5.746, 3.489], [3.826, 5.756, 4.871], [3.802, 3.815, 6.262], [5.766, 3.837, 7.602], [5.726, 5.751, 9.074], [3.805, 5.725, 10.481], [0.021, 0.029, 11.876], [1.918, 0.004, 13.31], [1.928, 1.918, 14.669], [0.023, 1.919, 16.044], [0.016, 3.816, 11.891], [1.939, 3.841, 13.306], [1.895, 5.767, 14.651], [-0.013, 5.765, 16.017], [3.823, 7.653, 11.884], [5.767, 7.667, 13.256], [5.755, 1.921, 14.654], [3.819, 1.914, 16.054], [3.825, 3.869, 11.907], [5.744, 3.859, 13.253], [5.789, 5.764, 14.613], [3.856, 5.771, 16.016], [7.662, -0.008, 17.397], [1.917, 7.647, 18.801], [1.913, 1.928, 20.211], [7.647, 1.923, 21.633], [0.006, 0.003, 23.086], [1.935, 0.028, 24.53], [1.949, 1.917, 25.96], [0.021, 1.919, 27.361], [0.001, 3.852, 17.376], [1.92, 3.877, 18.785], [1.943, 5.754, 20.239], [0.024, 5.757, 21.639], [7.655, 3.837, 23.107], [1.934, 3.814, 24.531], [1.946, 5.766, 25.967], [7.668, 5.763, 27.387], [3.863, 0.017, 17.425], [5.767, 0.021, 18.79], [5.77, 1.897, 20.184], [3.876, 1.922, 21.61], [3.835, 7.66, 23.04], [5.748, 7.674, 24.505], [5.73, 1.947, 25.929], [3.821, 1.921, 27.355], [3.843, 3.827, 17.394], [5.765, 3.819, 18.786], [5.74, 5.787, 20.213], [3.821, 5.758, 21.624], [3.866, 3.862, 23.061], [5.747, 3.848, 24.507], [5.733, 5.734, 25.937], [3.853, 5.761, 27.379], [7.654, 0.003, 28.784], [1.939, 7.653, 30.135], [1.933, 1.918, 31.566], [7.645, 1.913, 32.955], [0.003, 3.838, 28.765], [1.935, 3.869, 30.142], [1.956, 5.762, 31.576], [0.023, 5.767, 32.952], [3.867, 0.005, 28.723], [5.741, 0.025, 30.139], [5.744, 1.896, 31.54], [3.874, 1.934, 33.001], [3.837, 3.836, 28.712], [5.746, 3.811, 30.133], [5.723, 5.784, 31.553], [3.819, 5.743, 32.985]]}, "run_times": ["r²SCAN+rVV10 relaxation of a strained layer in VASP, 2 runs (32 atoms): 846 to 1,713 s each on 16 vCPUs (AMD EPYC, Intel Xeon).", "r²SCAN and HSE06 levels of a strained layer in VASP, 2 runs (32 atoms): 1,617 to 2,712 s each on 16 vCPUs (AMD EPYC).", "r²SCAN levels of a strained layer, without and with spin–orbit coupling, in VASP, 2 runs (32 atoms): 429 to 920 s each on 16 vCPUs (AMD EPYC, Intel Xeon).", "r²SCAN relaxation of the superlattice in VASP (96 atoms): 867 s on 60 vCPUs (Intel Xeon)."]}